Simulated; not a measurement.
{"formula": "MoNi9In2", "space_group": "P4/mmm", "property": "relaxed structure and formation energy", "method": {"name": "r²SCAN", "program": "dft", "known_error": "On alloys and other crystals with few anions or none in our tests, it missed measured formation enthalpies by 0.05 eV per atom and volumes by 1.5% on average. Its competing phases and elements may have used any of our builds. Put on one zero, their energies agreed within 0.13 meV per atom in nine of ten, but about one magnetic run in fifty ended in another state."}, "notes": ["A learned potential took the relaxation's first steps, and DFT finished it. No distortion of lower symmetry was looked for, except any that an order of spins or orbitals brings, so the crystal may be unstable against one.", "The hull is built from a list of measured and predicted phases of these elements, in the same method. Most of those were relaxed by a learned potential and then loosely by DFT, which in a few left the potential's cell as it was.", "In our tests the cohesive energies of 22 transition metals missed by 0.4 eV per atom on average, and a compound carries its elements' errors in proportion.", "The states at the Fermi level are averaged over about 0.1 eV.", "A label such as Ni1 counts that element's sites, in the structure's order.", "The formation energy is relative to bcc Mo, ferromagnetic fcc Ni and tetragonal In.", "Our list of phases has no other structure of this formula, so none was compared."], "structure": {"cell": {"a": 3.658, "c": 10.965}, "sites": [["Mo", "1a", 0, 0, 0], ["Ni", "1c", 0.5, 0.5, 0], ["Ni", "2e", 0, 0.5, 0.5], ["Ni", "2h", 0.5, 0.5, 0.3285], ["Ni", "4i", 0, 0.5, 0.1549], ["In", "2g", 0, 0, 0.3318]], "relaxed_in": "r²SCAN", "before_relaxation": {"source": "a calculated one, made by putting other elements into a structure from the Materials Project or the Crystallography Open Database and relaxing it with the learned potential PET-OMat", "space_group": "P4/mmm", "cell": {"a": 3.695, "c": 11.058}, "sites": [["Mo", "1a", 0, 0, 0], ["Ni", "1c", 0.5, 0.5, 0], ["Ni", "2e", 0, 0.5, 0.5], ["Ni", "2h", 0.5, 0.5, 0.3282], ["Ni", "4i", 0, 0.5, 0.1547], ["In", "2g", 0, 0, 0.3317]]}}, "values": {"formation_energy_eV_per_atom": -0.059, "energy_above_hull_meV_per_atom": 33, "cohesive_energy_eV_per_atom": 4.42, "band_gap_eV": 0.0, "states_at_fermi_level_per_eV_per_atom": 0.34, "unenhanced_sommerfeld_coefficient_mJ_per_K2_per_mol_of_atoms": 0.8, "density_g_per_cm3": 9.66, "volume_Å3_per_atom": 12.23, "magnetic_order": "none", "dimensions_of_bonding": 3, "is_polar": false, "nearest_neighbours_Å": {"Mo–Ni": 2.5, "Ni–Ni": 2.5, "Ni–In": 2.59}, "neighbours": {"Mo": "12 Ni (8 at 2.50 and 4 at 2.59 Å) [cuboctahedron]", "Ni1": "8 Ni at 2.50 Å and 4 Mo at 2.59 Å [cuboctahedron]", "Ni2": "8 Ni (4 at 2.59 and 4 at 2.62 Å) and 4 In at 2.60 Å [cuboctahedron]", "Ni3": "4 In at 2.59 Å and 8 Ni (4 at 2.62 and 4 at 2.64 Å) [cuboctahedron]", "Ni4": "2 Mo at 2.50 Å, 8 Ni (2 at 2.50, 4 at 2.59 and 2 at 2.64 Å) and 2 In at 2.67 Å [cuboctahedron]", "In": "12 Ni (4 at 2.59, 4 at 2.60 and 4 at 2.67 Å) [cuboctahedron]"}, "shortest_distances_of_other_pairs_Å": {"Mo–In": 3.64, "Mo–Mo": 3.66, "In–In": 3.66}, "lowest_mixture_of_other_formulas": [{"formula": "NiIn", "space_group": "P6/mmm", "share_of_atoms": 0.333, "formation_energy_eV_per_atom": -0.222, "structure_is_from": "the Materials Project"}, {"formula": "MoNi3", "space_group": "Pmmn", "share_of_atoms": 0.333, "formation_energy_eV_per_atom": -0.054, "structure_is_from": "the Materials Project"}, {"formula": "Ni", "share_of_atoms": 0.333}], "energy_above_that_mixture_meV_per_atom": 33}, "notes_on_the_results": {"notes": ["No lower state came from starting with parallel or opposed spins."]}, "run_times": {"relaxation_and_ground_state": ["The learned potential PET-OMat, first guess at the structure, which DFT may not use (12 atoms): 9 s on 4 vCPUs (AMD EPYC).", "r²SCAN single point, 9 runs (12 atoms): from 14 s (288 k-points, light settings) to 62 s (288 k-points, spin-polarised, light settings) on 4 vCPUs (AMD EPYC), summing to 4.3 min.", "r²SCAN single point, 2 runs (24 atoms, 144 k-points, spin-polarised, light settings): 21 to 33 s each on 16 vCPUs (AMD EPYC).", "r²SCAN relaxation (12 atoms, 256 k-points, 5 steps): 9 s on 16 vCPUs (AMD EPYC).", "r²SCAN single point with band energies (12 atoms, 288 k-points, bands at 156 k-points): 10 s on 16 vCPUs (AMD EPYC).", "Together these used 37 vCPU-minutes."]}}